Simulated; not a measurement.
{"formula": "Na3InPa2Te6", "space_group": "C2/m", "property": "band gap", "method": {"name": "HSE06, without phonons or spin–orbit coupling", "program": "dft", "known_error": "We have no test on such magnets, and in our tests on four magnetic dioxides of actinides HSE06 missed the measured gap by 0.3 eV on average."}, "notes": ["Whether the gap is direct is judged in the zone of the magnetic cell, which is twice as large as the crystal's primitive cell and folds its bands.", "Spin–orbit coupling, which is left out, splits a partly filled f shell, and may change this gap markedly.", "The remaining notes are on the crystal's structure and ground state.", "Few compounds of Pa have been made, so a missing competing phase is likelier than usual.", "A partly filled 5f shell has several states in r²SCAN, and a calculation can end in one that is up to 0.1 eV per atom above the lowest, with another gap and another ranking of the magnetic orders.", "r²SCAN+rVV10 can choose the wrong magnetic order, or give one to a crystal that really has none."], "caution": "The crystal's structure or ground state is in some doubt; see the notes after the results.", "structure": {"cell": {"a": 19.422, "b": 4.507, "c": 9.175, "beta": 100.15}, "sites": [["Na", "2a", 0, 0, 0], ["Na", "4i", 0.3444, 0, 0.6574], ["In", "2c", 0, 0, 0.5], ["Pa", "4i", 0.3364, 0, 0.1648], ["Te", "4i", 0.1703, 0, 0.079], ["Te", "4i", 0.1732, 0, 0.6088], ["Te", "4i", 0.4901, 0, 0.2376]], "relaxed_in": "r²SCAN+rVV10", "starting_structure": "a calculated one from the Alexandria database"}, "values": {"band_gap_eV": 0.51, "gap_type": "indirect", "least_direct_gap_eV": 0.93, "band_gap_with_spin_orbit_eV": null}, "ground_state": {"method": "r²SCAN+rVV10", "program": "dft", "energy_above_hull_meV_per_atom": 56, "band_gap_eV": 0.3, "band_gap_with_spin_orbit_eV": 0.3, "magnetic_order": "antiferromagnetic"}, "notes_on_the_results": {"notes": ["HSE06 with spin–orbit coupling isn't set up here for magnets. The change that the coupling makes in r²SCAN+rVV10 would leave a gap of 0.50 eV, but what it does to this partly filled shell there needn't hold in HSE06.", "The remaining notes are on the crystal's structure and ground state.", "The ground state's moments on protactinium are the spins alone, without the orbital moments that spin–orbit coupling brings. The real moments on protactinium, and their order, may be quite different, or they may vanish.", "The ground state's band edges weren't searched for again with spin–orbit coupling, so its gap with that may be too wide."]}, "run_times": {"this_property": ["HSE06 single point with band energies, 2 runs (24 atoms, 12 k-points, bands at 10 k-points, spin-polarised): 30 to 78 min each on 32 vCPUs (Intel Xeon).", "PBEsol+U single point, 2 runs (24 atoms, 6 k-points, spin-polarised): 48 s to 16 min each on 4 vCPUs (Intel Xeon).", "PBEsol+U search for the lowest filling of the orbitals (24 atoms, 6 k-points, spin-polarised, light settings): 24 min on 4 vCPUs (Intel Xeon).", "Together these used 61 vCPU-hours."]}}